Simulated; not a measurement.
{"formula": "CuZnP2O7", "space_group": "C2", "property": "magnetic ground state among collinear orders", "method": {"name": "r²SCAN", "program": "dft", "known_error": "On insulators without a U in our tests, it told rightly whether a magnet has a net moment or is an antiferromagnet in 124 of 135, missed measured ordered moments by 0.4 μB on average, and gave an order to 9 of 22 that really have none. Its competing phases and elements may have used any of our builds. Put on one zero, their energies agreed within 0.13 meV per atom in nine of ten, but about one magnetic run in fifty ended in another state."}, "notes": ["The moments are spins alone, and a site's is that within a sphere whose radius is about 0.4 of its atom's shortest bond.", "A label such as O2 counts that element's sites, in the structure's order."], "caution": "Some of these results are doubtful; see the notes after them.", "structure": {"cell": {"a": 6.716, "b": 8.197, "c": 4.542, "beta": 107.5}, "sites": [["Cu", "2a", 0, 0, 0], ["Zn", "2a", 0, 0.6211, 0], ["P", "4c", 0.2077, 0.3075, 0.4075], ["O", "2b", 0, 0.2934, 0.5], ["O", "4c", 0.1181, 0.8123, 0.2824], ["O", "4c", 0.2175, 0.1541, 0.2217], ["O", "4c", 0.207, 0.4616, 0.227]], "relaxed_in": "r²SCAN", "starting_structure": "a calculated one from the Materials Project"}, "values": {"magnetic_order": "antiferromagnetic", "kind_of_order_is_decided_in_this_method": true, "net_moment_μB_per_formula_unit": 0.0, "site_moments_μB": {"Cu": [0.72, -0.72], "O2": [0.04, -0.04], "O3": [0.04, -0.04]}, "list_of_orders": [{"order": "the ground state's order (spins opposed in none of the Cu–Cu pairs at 4.54 Å and all at 5.30 Å)", "energy_meV_per_magnetic_atom": -6.3}, {"order": "spins opposed in all of the Cu–Cu pairs at 4.54 Å and none at 5.30 Å", "energy_meV_per_magnetic_atom": -6.2}, {"order": "spins opposed in none of the Cu–Cu pairs at 4.54 Å and half at 5.30 Å", "energy_meV_per_magnetic_atom": -3.4}, {"order": "spins opposed in all of the Cu–Cu pairs at 4.54 Å and half at 5.30 Å", "energy_meV_per_magnetic_atom": -3.2}, {"order": "parallel spins", "energy_meV_per_magnetic_atom": 0}]}, "ground_state": {"method": "r²SCAN", "program": "dft", "energy_above_hull_meV_per_atom": 15}, "notes_on_the_results": {"notes": ["By their coarse meshes of k-points, the list's energies can be several meV off.", "In a separate calculation of its elastic constants at 0 K, a strain lowered the structure's energy, so it came out mechanically unstable. These values are for it undistorted.", "The crystal lies 15 meV per atom above another structure of this formula, one from the Materials Project in space group P-1.", "Spins are parallel out to 4.54 Å, and opposed in all of the Cu–Cu pairs at 5.30 Å and in all at 6.29 Å. The spins form alternating (010) layers, 4.1 Å apart.", "This is the lowest state found from seven collinear starts. The list's distances and energies, per Cu, are from rougher runs with fewer k-points, on the structure relaxed from parallel spins. With the full k-points, and relaxed only where that promised a gain, this state lies 6.4 meV per Cu below parallel spins. Relaxing this order promised next to no gain, so its structure is the one to which the parallel start relaxed. The list leaves out further states, from 0.0 up.", "Without a U, the gap in r²SCAN of a compound with moments on an open d shell can be several times too narrow."]}}